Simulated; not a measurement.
{"material": "A free film of polar orthorhombic (Pca2₁) ZrO2 with (100) faces, 6 layers of cations thick, in a 1×2 cell, at its crystal's own lattice, bare, doped with 1 × (1 Ge for Zr) in the cell", "series": ["A free film of ZrO2, 6 layers of cations thick, with 4 in each, at its crystal's own lattice, doped with 1 × (1 Ge for Zr) in the cell. What changes is the phase and its face.", "A free film of a compound in the phase polar orthorhombic (Pca2₁) with (100) faces, 6 layers of cations thick, in a 1×2 cell, at its crystal's own lattice, bare, doped with 1 × (1 Ge for the host's cation) in the cell. What changes is the compound.", "A free film of polar orthorhombic (Pca2₁) ZrO2 with (100) faces, 6 layers of cations thick, in a 1×2 cell, at its crystal's own lattice, bare, doped with 1 × (a dopant's neutral group) in the cell. What changes is the dopant."], "method": "Plane-wave PAW DFT in VASP 6.6.1, with static nuclei and a 600 eV cutoff, on a neutral periodic film of Zr23GeO48 with 14 Å of vacuum and a dipole correction. It was cut from the crystal's r²SCAN+rVV10 structure (indexed on a cell of 5.273, 5.062 and 5.085 Å at 90.0°, 90.0° and 90.0°), with a face of 5.062 × 10.169 Å at 90.0°. Energies are on a 2×1 k-mesh that is shifted off Γ. Levels are on a 2×1 one with Γ, which can miss a band's edge, and so are HSE06's energies, as differences from r²SCAN+rVV10's. One-shot HSE06 is HSE06's energy and levels on r²SCAN+rVV10's orbitals, without self-consistency. There is no vibrational energy, substrate or electrode. The cell has 24 cation sites, 4 in each layer, so the dopants aren't dilute. At each depth the learned potential PET-MAD, with an electrostatic term of ours, searched their sites and surroundings, from the undoped film's r²SCAN+rVV10 structure. The dopants stay in the named layers of cations, or for an anion beside them, and anything that only balances their charge may lie about a layer further. The middle is only 2 layers under a face's, so it isn't the bulk. It is both central layers, which dopants may share, so the sign of the vacuum's step there can depend on which the search took. r²SCAN+rVV10 relaxed the lowest few, with every atom free and steps from PET-MAD, and the other functionals' values are single points on the lowest that keeps the phase, or failing that the lowest. For the solution energy the undoped film takes up 1 cation of rutile GeO2 and gives off 1 cation of monoclinic ZrO2. By our own mark, a doped film keeps its phase if the bonds of the half of its cations that lie furthest from the dopants are, as vectors, within 0.16 Å of the undoped film's on average.", "known_errors": ["r²SCAN+rVV10's segregation energies, against 4 estimated from annealed surfaces (Y in ZrO2 and Al2O3, Ca in MgO and Mg in Al2O3): 143% off on average (our mark is 50%), and 3 are too large in size; 4 of 4 have the right sign. This missed our marks. Their trends across dopants, and the solution energies, are unchecked.", "The crystals' ionisation energies in HSE06, one-shot or self-consistent, against 9 from photoemission on oxides and GaN: 7% off on average (our mark is 10%), and 3 are too large in size; the changes between them are 71% off (mark 50%), and 24 of 27 go the right way. This missed our marks.", "A search with twice the effort, from another seed, found a lower form, by over 0.05 eV a cell, in 3 of 35 of the dopants' depths that keep their phase. The largest gain was 1.05 eV a cell, or 70% of their mean solution energy.", "In PBEsol, Quantum ESPRESSO's energies for each area differ from VASP's by 1.1% on average, in 82 of our bare films.", "On average over the 319 of our bare ZrO2 films that had both, one-shot HSE06 differs from self-consistent HSE06 by 0.2% in the energy for each area, +0.05 eV (+0.6%) in the ionisation energy and +0.12 eV (+2.4%) in the gap.", "A dopant's own empty level may be further off. One-shot gaps are wider than self-consistent ones by 10% in TiO2, 32% in CeO2, and within 5% of them in our other compounds that had both.", "A doped film often has several nearly tied forms, and which is lowest can change the vacuum's step by 1 eV, or as much as its whole size."], "doubts": ["Some of these results are doubtful; see the notes after them."], "thickness_at_the_crystal's_density_nm": 1.58, "segregation_energy_eV_per_Ge": {"about": "The film's energy with the dopants there, over that with them in its middle.", "in the top layer": {"r²SCAN+rVV10": -0.175, "r²SCAN": -0.244, "PBEsol": -0.175, "LDA": -0.044, "one-shot HSE06": -0.372, "methods_agree_on_the_sign": "yes"}, "in the second layer": {"r²SCAN+rVV10": -0.015, "r²SCAN": -0.007, "PBEsol": -0.01, "LDA": -0.02, "one-shot HSE06": 0.002, "methods_agree_on_the_sign": "too close to tell"}}, "about_the_edges": "Against the vacuum beside each face. The film's own edges are its last filled and first empty levels, wherever in the film they lie.", "the_undoped_film's_own_edges_eV": {"r²SCAN+rVV10": {"top": {"ionisation_energy": 7.57, "electron_affinity": 3.57}, "bottom": {"ionisation_energy": 7.57, "electron_affinity": 3.57}, "gap": 4.01}, "one-shot HSE06": {"top": {"ionisation_energy": 8.34, "electron_affinity": 3.12}, "bottom": {"ionisation_energy": 8.34, "electron_affinity": 3.12}, "gap": 5.21}}, "about_the_sites": "Coordinations are Hoppe's effective ones, with their weighted bond lengths, and charges are Bader's.", "with_the_dopants": {"in the top layer": {"search": "PET-MAD relaxed 180 starts, of which 87 left the phase, and r²SCAN+rVV10 relaxed 1. Of PET-MAD's starts, 6 came from the forms that like dopants or hosts take.", "r²SCAN+rVV10_change_in_the_bonds_far_from_them_A": 0.01, "that_change_in_each_layer_from_the_top_A": [0.22, 0.15, 0.04, 0.02, 0.01, 0.01], "solution_energy_eV_per_Ge": {"r²SCAN+rVV10": -0.402, "r²SCAN": -0.445, "PBEsol": -0.382, "LDA": -0.252, "one-shot HSE06": -0.442, "methods_agree_on_the_sign": "yes"}, "change_from_the_undoped_film_in_the_top's_vacuum_over_the_bottom's_eV": {"r²SCAN+rVV10": -0.03, "r²SCAN": -0.03, "PBEsol": -0.02, "LDA": -0.03}, "the_film's_own_edges_eV": {"r²SCAN+rVV10": {"top": {"ionisation_energy": 7.55, "electron_affinity": 3.54}, "bottom": {"ionisation_energy": 7.58, "electron_affinity": 3.57}, "gap": 4.02}, "one-shot HSE06": {"top": {"ionisation_energy": 8.32, "electron_affinity": 3.09}, "bottom": {"ionisation_energy": 8.35, "electron_affinity": 3.12}, "gap": 5.23}}, "r²SCAN+rVV10_sites": [{"what": "Ge", "depth_under_the_top_layer_A": -0.06, "coordination": 4.0, "bond_A": 1.797, "bader_charge_e": 2.39}]}, "in the second layer": {"search": "PET-MAD relaxed 127 starts, of which 124 left the phase, and r²SCAN+rVV10 relaxed 4. Of PET-MAD's starts, 8 came from the forms that like dopants or hosts take. None kept it in PET-MAD's first search, so one of DFT's starts had the dopants simply put in the undoped film. The others ended +0.00 (out of the phase), +0.00 (out of the phase) and +0.00 (out of the phase) eV from this one.", "r²SCAN+rVV10_change_in_the_bonds_far_from_them_A": 0.3, "that_change_in_each_layer_from_the_top_A": [0.31, 0.38, 0.37, 0.38, 0.31, 0.2], "solution_energy_eV_per_Ge": {"r²SCAN+rVV10": -0.241, "r²SCAN": -0.208, "PBEsol": -0.218, "LDA": -0.228, "one-shot HSE06": -0.068, "methods_agree_on_the_sign": "yes"}, "change_from_the_undoped_film_in_the_top's_vacuum_over_the_bottom's_eV": {"r²SCAN+rVV10": -0.05, "r²SCAN": -0.05, "PBEsol": -0.04, "LDA": -0.04}, "the_film's_own_edges_eV": {"r²SCAN+rVV10": {"top": {"ionisation_energy": 7.58, "electron_affinity": 3.65}, "bottom": {"ionisation_energy": 7.63, "electron_affinity": 3.69}, "gap": 3.94}, "one-shot HSE06": {"top": {"ionisation_energy": 8.35, "electron_affinity": 3.2}, "bottom": {"ionisation_energy": 8.4, "electron_affinity": 3.24}, "gap": 5.16}}, "r²SCAN+rVV10_sites": [{"what": "Ge", "depth_under_the_top_layer_A": 2.63, "coordination": 4.0, "bond_A": 1.788, "bader_charge_e": 2.45}]}, "in the middle": {"search": "PET-MAD relaxed 70 starts, of which 70 left the phase, and r²SCAN+rVV10 relaxed 2. Of PET-MAD's starts, 6 came from the forms that like dopants or hosts take. None kept it in PET-MAD's first search, so one of DFT's starts had the dopants simply put in the undoped film. The others ended +0.00 (out of the phase) eV from this one.", "r²SCAN+rVV10_change_in_the_bonds_far_from_them_A": 0.27, "that_change_in_each_layer_from_the_top_A": [0.2, 0.32, 0.37, 0.44, 0.4, 0.22], "solution_energy_eV_per_Ge": {"r²SCAN+rVV10": -0.226, "r²SCAN": -0.201, "PBEsol": -0.208, "LDA": -0.208, "one-shot HSE06": -0.07, "methods_agree_on_the_sign": "yes"}, "change_from_the_undoped_film_in_the_top's_vacuum_over_the_bottom's_eV": {"r²SCAN+rVV10": 0.02, "r²SCAN": 0.02, "PBEsol": 0.01, "LDA": 0.02}, "the_film's_own_edges_eV": {"r²SCAN+rVV10": {"top": {"ionisation_energy": 7.63, "electron_affinity": 3.69}, "bottom": {"ionisation_energy": 7.61, "electron_affinity": 3.67}, "gap": 3.94}, "one-shot HSE06": {"top": {"ionisation_energy": 8.4, "electron_affinity": 3.24}, "bottom": {"ionisation_energy": 8.38, "electron_affinity": 3.23}, "gap": 5.15}}, "r²SCAN+rVV10_sites": [{"what": "Ge", "depth_under_the_top_layer_A": 7.88, "coordination": 4.0, "bond_A": 1.787, "bader_charge_e": 2.45}]}}, "r²SCAN+rVV10_structure_with_the_dopants_in_the_top_layer": {"cell_A": [[5.062, 0.0, 0.0], [0.0, 10.169, 0.0], [0.0, 0.0, 29.3]], "fractional_positions": {"O": "0.4889 0.4794 0.7618; 0.0141 0.7590 0.7577; 0.4919 0.0175 0.7541; 0.0209 0.2381 0.7520; 0.9575 0.5174 0.7035; 0.5126 0.7349 0.6988; 0.0369 0.0192 0.6968; 0.4553 0.2266 0.6914; 0.4810 0.4857 0.6737; 0.9828 0.7714 0.6665; 0.5630 0.9693 0.6662; 0.9279 0.2878 0.6617; 0.0487 0.5377 0.6110; 0.0623 0.0409 0.6078; 0.5254 0.7461 0.6011; 0.5181 0.2470 0.5967; 0.5225 0.4969 0.5848; 0.5287 0.0002 0.5810; 0.0543 0.7925 0.5731; 0.0454 0.2885 0.5716; 0.9418 0.5438 0.5203; 0.9440 0.0404 0.5179; 0.4695 0.7485 0.5076; 0.4700 0.2498 0.5053; 0.4685 0.4989 0.4940; 0.4704 0.9993 0.4923; 0.9439 0.7917 0.4812; 0.9443 0.2924 0.4810; 0.0523 0.5411 0.4287; 0.0522 0.0402 0.4274; 0.5275 0.7483 0.4169; 0.5278 0.2487 0.4157; 0.5255 0.4980 0.4020; 0.5253 0.9982 0.4011; 0.0520 0.7887 0.3908; 0.0517 0.2886 0.3907; 0.9575 0.5318 0.3366; 0.9588 0.0309 0.3358; 0.4802 0.7476 0.3278; 0.4808 0.2477 0.3272; 0.4811 0.4966 0.3074; 0.4819 0.9968 0.3068; 0.9635 0.2748 0.3003; 0.9622 0.7752 0.3003; 0.0003 0.5081 0.2437; 0.0008 0.0082 0.2432; 0.4915 0.7446 0.2386; 0.4927 0.2452 0.2382", "Zr": "0.2573 0.6153 0.7317; 0.7338 0.3633 0.7240; 0.7675 0.8802 0.7236; 0.7360 0.6194 0.6436; 0.7424 0.1221 0.6369; 0.2595 0.8785 0.6330; 0.2501 0.3699 0.6316; 0.2618 0.6235 0.5519; 0.2632 0.1226 0.5480; 0.7320 0.3743 0.5406; 0.7390 0.8719 0.5405; 0.7357 0.6227 0.4601; 0.7375 0.1234 0.4587; 0.2617 0.8724 0.4498; 0.2633 0.3725 0.4497; 0.2590 0.6236 0.3684; 0.2590 0.1237 0.3676; 0.7380 0.3723 0.3595; 0.7392 0.8724 0.3594; 0.7414 0.6260 0.2753; 0.7422 0.1261 0.2748; 0.2556 0.3709 0.2702; 0.2543 0.8711 0.2702", "Ge": "0.2536 0.1234 0.7290"}}, "notes_on_the_results": {"doubts": ["No film that was relaxed with the dopants in the second layer keeps its phase: the bonds far from them change by 0.30 Å. So the values there, and the segregation energies that count from them, include that rearrangement of the film, and depend on the search.", "No film that was relaxed with the dopants in the middle keeps its phase: the bonds far from them change by 0.27 Å. So the values there, and the segregation energies that count from them, include that rearrangement of the film, and depend on the search.", "The undoped film may have such a lower form too, whether or not its own record has found one, so this doesn't show that the dopants cause it."]}, "run_times": ["a crystal's r²SCAN+rVV10 relaxation in VASP, with steps from PET-MAD, 2 runs (12 atoms): 274 to 1,361 s each on 16 vCPUs (AMD EPYC).", "a search of the faces with the learned potential PET-MAD, 4 runs (36 to 72 atoms): 157 to 364 s each on 16 vCPUs (AMD EPYC, Intel Xeon).", "a film's r²SCAN+rVV10 relaxation in VASP, with steps from PET-MAD, 20 runs (36 to 72 atoms): 689 to 3,499 s each on 16 vCPUs (AMD EPYC, Intel Xeon).", "a search of the dopants' sites with the learned potential PET-MAD, 6 runs (72 atoms): 66 to 228 s each on 32 vCPUs (AMD EPYC, Intel Xeon).", "a search of the dopants' sites with the learned potential PET-MAD, 6 runs (72 atoms): 71 to 107 s each on 8 vCPUs (AMD EPYC).", "a film's single points in VASP, in r²SCAN+rVV10, r²SCAN, PBEsol and the LDA, with Bader's charges by critic2, 4 runs (72 atoms): 1,681 to 2,615 s each on 16 vCPUs (AMD EPYC).", "a film's one-shot HSE06 single point in VASP, after one in r²SCAN+rVV10, 4 runs (72 atoms): 993 to 1,255 s each on 16 vCPUs (AMD EPYC, Intel Xeon).", "a crystal's single points in VASP, in r²SCAN+rVV10, r²SCAN, PBEsol and the LDA, with Bader's charges by critic2, 2 runs (6 to 24 atoms): 253 to 497 s each on 8 vCPUs (AMD EPYC).", "a crystal's one-shot HSE06 single point in VASP, after one in r²SCAN+rVV10 (24 atoms): 267 s on 16 vCPUs (AMD EPYC).", "a crystal's r²SCAN+rVV10 relaxation in VASP, with steps from PET-MAD (6 atoms): 334 s on 8 vCPUs (AMD EPYC).", "a crystal's one-shot HSE06 single point in VASP, after one in r²SCAN+rVV10, 2 runs (6 to 12 atoms): 197 to 269 s each on 8 vCPUs (AMD EPYC).", "a crystal's single points in VASP, in r²SCAN+rVV10, r²SCAN, PBEsol and the LDA, with Bader's charges by critic2 (12 atoms): 179 s on 16 vCPUs (AMD EPYC)."]}